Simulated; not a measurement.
{"series": "A free film of a compound in the phase monoclinic (P2₁/c) with (-111) faces, 5 layers of cations thick, at -1.5% biaxial strain, bare", "what_changes": "the compound", "about": "These values are gathered from the members' own records, and the series may have further members that aren't given here. A pair of members is compared in the methods that have both. The methods disagree on it if two put it in opposite orders, each by more than any stated margin, and it's otherwise too close to tell if one is within that margin. Signs are counted likewise. A percentage is null where the mean size is within the margin. Agreement between methods doesn't show that they're right.", "quantities": [{"quantity": "the mean surface energy of its two faces, in J/m²", "methods_and_checks": ["Single points, in VASP unless another code is named, on r²SCAN+rVV10 structures that the learned potential PET-MAD searched, at 0 K with static nuclei. One-shot HSE06 is HSE06's energy and levels on r²SCAN+rVV10's orbitals, without self-consistency. r²SCAN+rVV10's bare surface energies, as means over Wulff shapes, against 17 measured on oxides, nearly all by calorimetry on powders: 28% off on average (our mark is 25%), and 7 are too large in size; the changes between them are 79% off (mark 50%), and 37 of 49 go the right way. This missed our marks. The measurements disagree too: monoclinic ZrO2 has 3.45 J/m² by its heat of solution (Radha et al., 2009), and 1.93 by that of adsorbing water (Drazin and Castro, 2015). r²SCAN+rVV10's shifts of the outer atoms, against 18 from diffraction on TiO2, Al2O3, MgO and ZnO: 64% off on average (our mark is 40%), and 12 are too large in size; 16 of 18 have the right sign. This missed our marks. A search with twice the effort, from another seed, found a lower form, by over 0.02 J/m², in 0 of 40 bare films that keep their phase. The largest gain was 0.00 J/m², or 0% of their mean surface energy. The records give the forms so found, but a film with no such start may have missed as much."], "members": [{"member": "HfO2", "r²SCAN+rVV10": 1.454, "r²SCAN": 1.202, "PBEsol": 1.12, "LDA": 1.344, "one-shot HSE06": 1.062}, {"member": "ZrO2", "r²SCAN+rVV10": 1.317, "r²SCAN": 1.085, "PBEsol": 1.027, "LDA": 1.245, "one-shot HSE06": 0.979}, {"member": "Hf0.5Zr0.5O2", "r²SCAN+rVV10": 1.381, "r²SCAN": 1.14, "PBEsol": 1.072, "LDA": 1.293, "one-shot HSE06": 1.02}], "agreement": {"margin": 0.02, "all methods": {"on_each_member's_sign": {"agree": 3, "disagree": 0}, "on_each_pair's_order": {"agree": 3, "disagree": 0}}, "r²SCAN against r²SCAN+rVV10": {"on_each_member's_sign": {"agree": 3, "disagree": 0}, "on_each_pair's_order": {"agree": 3, "disagree": 0}, "mean_difference": -0.242, "mean_absolute_difference_as_percent_of_the_mean_size": 17.5, "mean_absolute_difference_in_changes_between_members_as_percent_of_their_mean_size": 14.6}, "PBEsol against r²SCAN+rVV10": {"on_each_member's_sign": {"agree": 3, "disagree": 0}, "on_each_pair's_order": {"agree": 3, "disagree": 0}, "mean_difference": -0.311, "mean_absolute_difference_as_percent_of_the_mean_size": 22.5, "mean_absolute_difference_in_changes_between_members_as_percent_of_their_mean_size": 32.1}, "LDA against r²SCAN+rVV10": {"on_each_member's_sign": {"agree": 3, "disagree": 0}, "on_each_pair's_order": {"agree": 3, "disagree": 0}, "mean_difference": -0.09, "mean_absolute_difference_as_percent_of_the_mean_size": 6.5, "mean_absolute_difference_in_changes_between_members_as_percent_of_their_mean_size": 27.7}, "one-shot HSE06 against r²SCAN+rVV10": {"on_each_member's_sign": {"agree": 3, "disagree": 0}, "on_each_pair's_order": {"agree": 3, "disagree": 0}, "mean_difference": -0.364, "mean_absolute_difference_as_percent_of_the_mean_size": 26.3, "mean_absolute_difference_in_changes_between_members_as_percent_of_their_mean_size": 39.4}}}, {"quantity": "the film's energy over the compound's usual crystal, in meV per cation", "methods_and_checks": ["Single points, in VASP unless another code is named, on r²SCAN+rVV10 structures that the learned potential PET-MAD searched, at 0 K with static nuclei. One-shot HSE06 is HSE06's energy and levels on r²SCAN+rVV10's orbitals, without self-consistency. r²SCAN+rVV10's bare surface energies, as means over Wulff shapes, against 17 measured on oxides, nearly all by calorimetry on powders: 28% off on average (our mark is 25%), and 7 are too large in size; the changes between them are 79% off (mark 50%), and 37 of 49 go the right way. This missed our marks. The measurements disagree too: monoclinic ZrO2 has 3.45 J/m² by its heat of solution (Radha et al., 2009), and 1.93 by that of adsorbing water (Drazin and Castro, 2015). r²SCAN+rVV10's shifts of the outer atoms, against 18 from diffraction on TiO2, Al2O3, MgO and ZnO: 64% off on average (our mark is 40%), and 12 are too large in size; 16 of 18 have the right sign. This missed our marks. A search with twice the effort, from another seed, found a lower form, by over 0.02 J/m², in 0 of 40 bare films that keep their phase. The largest gain was 0.00 J/m², or 0% of their mean surface energy. The records give the forms so found, but a film with no such start may have missed as much."], "members": [{"member": "HfO2", "r²SCAN+rVV10": 406.5, "r²SCAN": 348.0, "PBEsol": 317.9, "LDA": 354.9, "one-shot HSE06": 308.3}, {"member": "ZrO2", "r²SCAN+rVV10": 374.9, "r²SCAN": 320.0, "PBEsol": 289.6, "LDA": 328.7, "one-shot HSE06": 284.1}, {"member": "Hf0.5Zr0.5O2", "r²SCAN+rVV10": 389.7, "r²SCAN": 333.1, "PBEsol": 303.2, "LDA": 341.3, "one-shot HSE06": 295.8}], "agreement": {"margin": 3.0, "all methods": {"on_each_member's_sign": {"agree": 3, "disagree": 0}, "on_each_pair's_order": {"agree": 3, "disagree": 0}}, "r²SCAN against r²SCAN+rVV10": {"on_each_member's_sign": {"agree": 3, "disagree": 0}, "on_each_pair's_order": {"agree": 3, "disagree": 0}, "mean_difference": -56.7, "mean_absolute_difference_as_percent_of_the_mean_size": 14.5, "mean_absolute_difference_in_changes_between_members_as_percent_of_their_mean_size": 11.4}, "PBEsol against r²SCAN+rVV10": {"on_each_member's_sign": {"agree": 3, "disagree": 0}, "on_each_pair's_order": {"agree": 3, "disagree": 0}, "mean_difference": -86.8, "mean_absolute_difference_as_percent_of_the_mean_size": 22.2, "mean_absolute_difference_in_changes_between_members_as_percent_of_their_mean_size": 10.4}, "LDA against r²SCAN+rVV10": {"on_each_member's_sign": {"agree": 3, "disagree": 0}, "on_each_pair's_order": {"agree": 3, "disagree": 0}, "mean_difference": -48.7, "mean_absolute_difference_as_percent_of_the_mean_size": 12.5, "mean_absolute_difference_in_changes_between_members_as_percent_of_their_mean_size": 17.1}, "one-shot HSE06 against r²SCAN+rVV10": {"on_each_member's_sign": {"agree": 3, "disagree": 0}, "on_each_pair's_order": {"agree": 3, "disagree": 0}, "mean_difference": -94.3, "mean_absolute_difference_as_percent_of_the_mean_size": 24.2, "mean_absolute_difference_in_changes_between_members_as_percent_of_their_mean_size": 23.4}}}, {"quantity": "the film's gap, in eV", "methods_and_checks": ["Single points, in VASP unless another code is named, on r²SCAN+rVV10 structures that the learned potential PET-MAD searched, at 0 K with static nuclei. One-shot HSE06 is HSE06's energy and levels on r²SCAN+rVV10's orbitals, without self-consistency. The crystals' ionisation energies in HSE06, one-shot or self-consistent, against 9 from photoemission on oxides and GaN: 7% off on average (our mark is 10%), and 3 are too large in size; the changes between them are 71% off (mark 50%), and 24 of 27 go the right way. This missed our marks. A search with twice the effort, from another seed, found a lower form, by over 0.02 J/m², in 0 of 40 bare films that keep their phase. The largest gain was 0.00 J/m², or 0% of their mean surface energy. The records give the forms so found, but a film with no such start may have missed as much. One-shot gaps are wider than self-consistent ones by 10% in TiO2, 32% in CeO2, and within 5% of them in our other compounds that had both."], "members": [{"member": "HfO2", "r²SCAN+rVV10": 4.2, "one-shot HSE06": 5.42}, {"member": "ZrO2", "r²SCAN+rVV10": 3.95, "one-shot HSE06": 5.14}, {"member": "Hf0.5Zr0.5O2", "r²SCAN+rVV10": 4.0, "one-shot HSE06": 5.2}], "agreement": {"margin": 0.05, "one-shot HSE06 against r²SCAN+rVV10": {"on_each_member's_sign": {"agree": 3, "disagree": 0}, "on_each_pair's_order": {"agree": 2, "disagree": 0, "too_close_to_tell": 1}, "mean_difference": 1.2, "mean_absolute_difference_as_percent_of_the_mean_size": 29.7, "mean_absolute_difference_in_changes_between_members_as_percent_of_their_mean_size": 12.0}}}, {"quantity": "the crystal's ionisation energy through the film's faces, as their mean, in eV", "methods_and_checks": ["Single points, in VASP unless another code is named, on r²SCAN+rVV10 structures that the learned potential PET-MAD searched, at 0 K with static nuclei. One-shot HSE06 is HSE06's energy and levels on r²SCAN+rVV10's orbitals, without self-consistency. The crystals' ionisation energies in HSE06, one-shot or self-consistent, against 9 from photoemission on oxides and GaN: 7% off on average (our mark is 10%), and 3 are too large in size; the changes between them are 71% off (mark 50%), and 24 of 27 go the right way. This missed our marks. A search with twice the effort, from another seed, found a lower form, by over 0.02 J/m², in 0 of 40 bare films that keep their phase. The largest gain was 0.00 J/m², or 0% of their mean surface energy. The records give the forms so found, but a film with no such start may have missed as much. One-shot gaps are wider than self-consistent ones by 10% in TiO2, 32% in CeO2, and within 5% of them in our other compounds that had both."], "members": [{"member": "HfO2", "r²SCAN+rVV10": 7.44, "one-shot HSE06": 8.18}, {"member": "ZrO2", "r²SCAN+rVV10": 7.32, "one-shot HSE06": 8.05}, {"member": "Hf0.5Zr0.5O2", "r²SCAN+rVV10": 7.37, "one-shot HSE06": 8.11}], "agreement": {"margin": 0.05, "one-shot HSE06 against r²SCAN+rVV10": {"on_each_member's_sign": {"agree": 3, "disagree": 0}, "on_each_pair's_order": {"agree": 2, "disagree": 0, "too_close_to_tell": 1}, "mean_difference": 0.737, "mean_absolute_difference_as_percent_of_the_mean_size": 10.0, "mean_absolute_difference_in_changes_between_members_as_percent_of_their_mean_size": 8.3}}}, {"quantity": "the mean surface stress, in N/m", "methods_and_checks": ["Single points, in VASP unless another code is named, on r²SCAN+rVV10 structures that the learned potential PET-MAD searched, at 0 K with static nuclei. One-shot HSE06 is HSE06's energy and levels on r²SCAN+rVV10's orbitals, without self-consistency. It hasn't been checked against measurements. A search with twice the effort, from another seed, found a lower form, by over 0.02 J/m², in 0 of 40 bare films that keep their phase. The largest gain was 0.00 J/m², or 0% of their mean surface energy. The records give the forms so found, but a film with no such start may have missed as much."], "members": [{"member": "HfO2", "r²SCAN+rVV10": 3.15}, {"member": "ZrO2", "r²SCAN+rVV10": 2.86}, {"member": "Hf0.5Zr0.5O2", "r²SCAN+rVV10": 3.06}]}]}